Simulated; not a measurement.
{"formula": "Ca3Al2Ge4", "space_group": "C2/m", "property": "electric field gradients and quadrupole couplings", "method": {"name": "r²SCAN", "program": "dft", "known_error": "In our tests on 74 crystals, 83 quadrupole couplings of various elements lay typically 10% from the measured ones, and within 25% four times in five, though small ones can be far off."}, "notes": ["The gradients are for atoms at rest. Vzz is the tensor's principal value of largest size. A coupling is the size of eQVzz/h, for the isotope's tabulated quadrupole moment Q (Stone, IAEA, INDC(NDS)-0833, 2021). A site's number counts its element's sites in the structure's order."], "caution": "Some of these results are doubtful; see the notes after them.", "structure": {"cell": {"a": 15.934, "b": 4.064, "c": 7.01, "beta": 112.8}, "sites": [["Ca", "2a", 0, 0, 0], ["Ca", "4i", 0.1421, 0, 0.5656], ["Al", "4i", 0.3244, 0, 0.0372], ["Ge", "4i", 0.2045, 0, 0.2023], ["Ge", "4i", 0.4901, 0, 0.3202]], "relaxed_in": "r²SCAN", "starting_structure": "a calculated one from the Alexandria database"}, "values": {"sites": {"Ca1": {"Vzz_1e21_V_per_m2": 1.99, "asymmetry": 0.43, "isotope": "43Ca", "quadrupole_coupling_size_MHz": 1.96, "highest_NQR_line_MHz": 0.412}, "Ca2": {"Vzz_1e21_V_per_m2": -0.79, "asymmetry": 0.5, "isotope": "43Ca", "quadrupole_coupling_size_MHz": 0.776, "highest_NQR_line_MHz": 0.162}, "Al": {"Vzz_1e21_V_per_m2": 0.9, "asymmetry": 0.57, "Vzz_axis": "at 85° to its shortest bond (to Ge)", "isotope": "27Al", "quadrupole_coupling_size_MHz": 3.18, "highest_NQR_line_MHz": 0.903}, "Ge1": {"Vzz_1e21_V_per_m2": 5.18, "asymmetry": 0.36, "isotope": "73Ge", "quadrupole_coupling_size_MHz": 24.6, "highest_NQR_line_MHz": 4.05}, "Ge2": {"Vzz_1e21_V_per_m2": -1.87, "asymmetry": 0.44, "isotope": "73Ge", "quadrupole_coupling_size_MHz": 8.89, "highest_NQR_line_MHz": 1.46}}}, "ground_state": {"method": "r²SCAN", "program": "dft", "energy_above_hull_meV_per_atom": 63, "magnetic_order": "none"}, "notes_on_the_results": {"notes": ["By Löwdin's projections, Al's p orbital along the axis of Vzz holds 0.64 electrons, and the two across it 0.69 each on average. These counts move charge from anions to cations, so they compare only between sites with like neighbours, and to about 0.03 electron. In our tests an imbalance of under 0.2 electron followed the gradient poorly.", "At Ca1, Ca2, Ge1 and Ge2, a coarser mesh of k-points may change the gradient by up to a quarter, or by 0.04 × 10²¹ V/m² where it is small.", "The remaining notes are on the crystal's structure and ground state.", "Another structure of this formula, one built by analogy with a form of Sr₃Al₂Ge₄, in space group C2/m too but with its atoms arranged differently, lies 35 meV per atom below the crystal."]}, "run_times": {"this_property": ["r²SCAN single point with electric field gradients, 2 runs (9 atoms): 15 s (1,024 k-points) and 31 s (1,920 k-points) on 16 vCPUs (AMD EPYC).", "r²SCAN single point (9 atoms, 432 k-points): 12 s on 16 vCPUs (AMD EPYC).", "Together these used 15 vCPU-minutes."]}}